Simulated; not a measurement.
{"formula": "CrZrNbO6", "space_group": "P4_2nm", "property": "effective masses", "method": {"name": "r²SCAN+U without spin–orbit coupling or phonons, as the bare bands' conductivity masses, averaged over each edge's carriers at 300 K", "program": "The DFT code and BoltzTraP2 26.3.1"}, "notes": ["A carrier's mass is the harmonic mean over directions.", "The distance to the next band is the least at one k-point, among the states within 0.1 eV of the edge.", "The masses are averaged over magnetic domains.", "The moments are held in their order, which a real crystal may have lost at 300 K. Another order, even of nearly the same energy, can halve or double a heavy mass.", "These masses can depend strongly on the U, and with the same U two codes differed by a quarter in one of our tests. Real carriers in such a crystal may hop as small polarons, which are left out.", "The remaining notes are on the crystal's structure and ground state.", "In our tests on oxides, the gap in r²SCAN with a U missed measured ones by 0.5 eV on average, and was about as often too wide as too narrow.", "r²SCAN+U can choose the wrong magnetic order, or give one to a crystal that really has none."], "caution": "Some of these results are doubtful; see the notes after them.", "values": {"electron_mass_mₑ": 1.5, "electron_masses_by_direction_mₑ": {"in the ab plane": 1.9, "along c": 1.1}, "electron_density_of_states_mass_mₑ": 1.4, "effective_density_of_conduction_states_at_300_K_per_cm3": 4.2e+19, "distance_to_the_next_conduction_band_of_its_spin_eV": 0.31, "hole_mass_mₑ": 6.9, "hole_masses_by_direction_mₑ": {"in the ab plane": 5.8, "along c": 11}, "hole_density_of_states_mass_mₑ": 10, "effective_density_of_valence_states_at_300_K_per_cm3": 8.5e+20, "distance_to_the_next_valence_band_of_its_spin_eV": 0.0}, "structure": {"cell": {"a": 4.724, "c": 9.301}, "sites": [["Cr", "2a", 0, 0, 0], ["Zr", "2a", 0, 0, 0.3303], ["Nb", "2a", 0, 0, 0.6655], ["O", "4c", 0.1875, 0.1875, 0.8337], ["O", "4c", 0.1989, 0.1989, 0.5098], ["O", "4c", 0.2002, 0.2002, 0.1609]], "relaxed_in": "r²SCAN+U (U = 1 eV on Cr)", "starting_structure": "a calculated one from the Alexandria database"}, "ground_state": {"method": "r²SCAN+U", "program": "dft", "energy_above_hull_meV_per_atom": 40, "magnetic_order": "antiferromagnetic"}, "notes_on_the_results": {"notes": ["The magnetic cell is twice as large as the crystal's primitive cell. That folds the bands, so the next band can be the same one, brought from another wavevector."], "on_the_method": {"known_error": "We have no test on magnets or on bands as narrow as its holes', whose masses depend strongly on the functional and the U, and whose real carriers often hop as small polarons."}}, "run_times": {"this_property": ["r²SCAN+U single point with band energies, 7 runs (36 atoms, 96 k-points, spin-polarised): from 41 s (bands at 1 k-point) to 15 min (bands at 295 k-points) on 16 vCPUs (AMD EPYC), summing to 35 min.", "BoltzTraP2, band interpolation and Boltzmann transport (36 atoms, 16 bands, 595 irreducible k-points): 25 s on 4 vCPUs (AMD EPYC).", "Together these used 9.2 vCPU-hours."]}}